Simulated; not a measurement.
{"property": "migration barrier, by several methods", "host": "ZnS", "host_structure": "zinc-blende", "defect": "interstitial Cl", "charge": 1, "unpaired_electrons": 0, "definition": "The highest point of the lowest path that was found on which the guest can travel without end in at least one direction, counted from the defect's lowest form (a form is a relaxed local minimum), at a fixed charge and spin. As for diffusion in equilibrium, the path needn't pass through that form, though a guest that starts there has to get out of it first. The guest may take a host atom's site while that atom stays beside it (within 3.3 Å for the lowest form, unless the path has a lower one, and about 4.7 Å on the way, or 0.3 Å more in the larger cell). It leaves out the energy to form the defect, and any trapping at others. That path is r²SCAN's, for travel in all three dimensions. A rough first look in r²SCAN tried the charges +1 and −1. This one was taken as the lowest of those over part of the gap. It needn't be the stable one at a given Fermi level.", "in_every_method": "The structures are r²SCAN's, in fixed supercells on the host's r²SCAN lattice, and the other methods' values are at those. A method shares the doubts of those that it builds on. There is no zero-point, thermal or spin–orbit term, and the two functionals have no added dispersion term. The values are for supercells with no spin polarisation, and a state with opposite moments on two parts of the defect can be lower. A charged cell has a uniform background, and no correction, which would nearly cancel in a barrier.", "check_against_measurements": "Only the two functionals were set against measurements of anything like this defect. The search can miss a lower form or path, which no later method would mend, and a measured barrier can include trapping or be along a harder direction.", "methods": [{"method": "r²SCAN", "program": "dft", "how": "Plane-wave PAW DFT, on the host's r²SCAN lattice, with the supercell fixed and all atoms free. Forms were relaxed from many starts and joined by climbing-image elastic bands, in r²SCAN at 420 eV, in 64 sites with 2×2×2 k-points. The search then went on from its low forms and hops in 216 sites with one mean-value k-point. In all it took 95 relaxations and 60 bands in r²SCAN. r²SCAN's barrier is from single points on the deciding structures, at 520 eV with 2×2×2 k-points. Those runs were made earlier, and aren't among the times below.", "known_error": "It missed 10 loosely measured barriers of interstitials, most in nitrides, by 0.43 eV on average (at worst 1.15 too low).", "barrier_eV": 0.72}, {"method": "HSE06", "program": "dft", "how": "r²SCAN's value, plus the change from r²SCAN to HSE06 in self-consistent single points, in 64 sites at 520 eV with 2×2×2 k-points.", "known_error": "With its own structures it did about as well as r²SCAN on those.", "doubts": ["Some of these results are doubtful; see the notes after them."], "barrier_eV": 0.73, "notes_on_the_results": {"doubts": ["In earlier runs, with structures that HSE06 relaxed itself, its barrier was 0.89 eV, so r²SCAN's may not suit this or the later methods."]}}, {"method": "RPA+ on r²SCAN's orbitals", "program": "dft", "how": "r²SCAN's value, plus the change from r²SCAN to exact exchange with random-phase correlation and a local short-range correction, evaluated once on r²SCAN's orbitals. That is for the whole cell of 64 sites at 500 eV, without the cores' correlation, at the one k-point (½, ½, 0).", "known_error": "It wasn't checked on this sort of defect, and was no nearer than r²SCAN to other guests' measured barriers. Another k-point moved its change by up to 0.24 eV in a test with a small gap, and by 0.03 or less in four others.", "barrier_eV": 0.76, "each_run_with_its_scf": ["14.3 minutes on 32 vCPUs, with 18 GiB", "17.1 minutes on 32 vCPUs, with 18 GiB"]}, {"method": "RPA+ on HSE06's orbitals", "program": "dft", "how": "HSE06's value, plus the change from HSE06 to exact exchange with random-phase correlation and a local short-range correction, evaluated once on HSE06's orbitals. That is for the whole cell of 64 sites at 500 eV, without the cores' correlation, at the one k-point (½, ½, 0).", "known_error": "It wasn't checked on this sort of defect, and was no nearer than r²SCAN to other guests' measured barriers. Other k-points moved its change by up to 0.05 eV in five hops in Si and Ge.", "barrier_eV": 0.76, "each_run_with_its_scf": ["16.3 minutes on 32 vCPUs, with 24 GiB", "21.3 minutes on 32 vCPUs, with 24 GiB"]}, {"method": "CCSD(T) embedded in RPA+", "program": "dft", "how": "The value in RPA+ on HSE06's orbitals, plus the change when coupled cluster with singles, doubles and perturbative triples replaces it for 62 electrons on and around 1 Cl, 2 S and 4 Zn, in the same cell and at the same k-point. It keeps about 8 to 11 virtual natural orbitals for each occupied one, with an MP2 correction for more. The rest of the crystal stays in RPA+.", "known_error": "It wasn't checked on this sort of defect, and was no nearer than r²SCAN to other guests' measured barriers. A larger region or more virtual orbitals moved it by up to 0.03 eV in five simple closed-shell hops.", "barrier_eV": 0.75, "each_run_with_its_scf_and_rpa": ["49.9 minutes on 32 vCPUs, with 42 GiB", "52.4 minutes on 32 vCPUs, with 41 GiB"]}], "warnings_in_those_runs": {"correlation_precision": "With these settings, the correlated method runs partly below double precision."}, "structures": {"about": "r²SCAN's places in the smaller cell, in Å, of the atoms near the change, at the minimum and then at the saddle, where like atoms are paired by nearness. The saddle needn't lie beside the minimum, so the arrows needn't show a single hop, and an atom's periodic image may be nearer to the guest than the place that is shown. A star marks CCSD(T)'s region.", "unit_cell_ang": [[5.389, 0.0, 0.0], [0.0, 5.389, 0.0], [0.0, 0.0, 5.389]], "supercell_ang": [[0.0, -10.778, 0.0], [-10.778, 0.0, 0.0], [0.0, 0.0, -10.778]], "atoms": ["Cl* 0.00 0.00 0.00 → -0.72 0.09 -0.34", "S* 1.92 0.02 -1.92 → 1.29 0.17 -0.41", "S* 3.38 -0.17 -3.38 → 3.19 0.16 -3.17", "Zn* 1.76 2.20 -1.76 → 2.00 1.72 -1.97", "Zn* 1.88 -1.30 1.00 → 2.03 -1.39 1.14", "Zn* -1.18 1.68 1.18 → -1.33 1.85 1.29", "Zn* -1.00 -1.30 -1.87 → -1.34 -1.54 -2.10", "Zn 4.61 -1.35 -1.73 → 4.48 -1.20 -1.77", "Zn 1.73 -1.35 -4.61 → 1.77 -1.16 -4.45", "S -2.30 -2.53 -0.40 → -2.41 -2.64 -0.40", "S -2.38 0.16 2.38 → -2.41 0.16 2.39", "S 3.15 -2.61 -0.41 → 3.21 -2.62 -0.41", "S 0.41 -2.61 -3.15 → 0.43 -2.54 -3.10"]}, "run_times": ["r²SCAN single point, in the DFT code, 2 runs (65 atoms): 19 to 20 s each on 16 vCPUs (AMD EPYC).", "HSE06 single point, in the DFT code, 2 runs (65 atoms): 106 to 118 s each on 16 vCPUs (AMD EPYC).", "RPA+ single point on r²SCAN's orbitals, in the DFT code, 2 runs (65 atoms): 858 to 1,027 s each on 32 vCPUs (AMD EPYC).", "RPA+ single point on HSE06's orbitals, in the DFT code, 2 runs (65 atoms): 981 to 1,277 s each on 32 vCPUs (AMD EPYC).", "CCSD(T) within RPA+ single point on HSE06's orbitals, in the DFT code, 2 runs (65 atoms): 2,996 to 3,143 s each on 32 vCPUs (AMD EPYC)."]}